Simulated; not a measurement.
{"formula": "LaMg4Rh", "space_group": "Pmma", "property": "surface energy and work function", "of": {"face": "(1 0 1)", "termination": "half a plane of Mg, with La at 0.96 Å beneath it as cut"}, "method": {"name": "r²SCAN on a slab", "program": "dft", "known_error": "In our r²SCAN tests, work functions were 0.2 eV too low on average and up to 0.7 (37 faces of 16 crystals), and five elements' mean surface energies within 21% of measurement; compounds' are untested."}, "notes": ["The surface stress is rough: in our test on one face of a metal, it went from 0.8 to 1.9 N/m with the mesh and the thickness.", "The cut leaves half of one plane on each side, and a face that ends in a whole plane can have very different values.", "The cut breaks 15.9 La–Mg (3.57 to 3.64 Å), 13.9 Mg–Mg (3.08 to 3.25 Å) and 2.0 Mg–Rh (2.70 Å) bonds per nm², for the two new faces together.", "The slab is bare and stoichiometric. A learned potential (PET-OMat) chose its cut and starting positions, from which r²SCAN relaxed it. A reconstruction may have been missed, and no other thickness was tried."], "structure": {"cell": {"a": 8.388, "b": 4.491, "c": 7.439}, "sites": [["La", "2e", 0.25, 0, 0.4221], ["Mg", "2a", 0, 0, 0], ["Mg", "2f", 0.25, 0.5, 0.0365], ["Mg", "4j", 0.061, 0.5, 0.7071], ["Rh", "2e", 0.25, 0, 0.7719]], "relaxed_in": "r²SCAN", "starting_structure": "a calculated one from the Alexandria database", "slab": {"atoms": 48, "thickness_A": 11.1, "surface_cell": {"a": 8.98, "b": 11.21, "gamma": 90.0}}}, "values": {"surface_energy_J_per_m2": 0.89, "work_function_eV": 3.12, "tensile_surface_stress_averaged_over_directions_N_per_m": 0.5, "outer_atoms_move_out_from_slab_middle_A": {"Mg": -0.23}}, "ground_state": {"method": "r²SCAN", "program": "dft", "energy_above_hull_meV_per_atom": 0, "magnetic_order": "none"}, "notes_on_the_results": {"notes": ["Another cut of this face gives 0.89 J/m², as the mean of its two sides."]}, "run_times": {"this_property": ["The learned potential PET-OMat, first guess at the structure, which DFT may not use (12 atoms): 13 s on 4 vCPUs (AMD EPYC).", "The learned potential PET-OMat, screening and relaxations of candidate slabs, 3 runs (at most 112 atoms): from 60 s (1 face) to 3.8 min (12 faces) on 16 vCPUs (AMD EPYC), summing to 5.9 min.", "r²SCAN relaxation in a fixed cell, 8 runs (cell with vacuum): from 34 s (24 atoms, 45 k-points, 5 steps) to 3.7 min (48 atoms, 20 k-points, 6 steps) on 16 vCPUs (Intel Xeon), summing to 16 min.", "r²SCAN single point, 14 runs: from 32 s (12 atoms, 832 k-points) to 4.1 min (48 atoms, 52 k-points, cell with vacuum) on 16 vCPUs (Intel Xeon), summing to 17 min.", "Together these used 10 vCPU-hours.", "These runs were for 8 cuts of its faces together."]}}